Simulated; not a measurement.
{"subject": "A step of wet etching: the Si–O bond of Si(CF₃)(OH)₂–OSiH₃, attacked in water by HF, with 3 further water molecules", "context": "The cluster is a free molecule that stands for one site of a low-k film or a silane's monolayer, with no lattice to hold it. The etchant is met in dilute HF. Clusters and etchants are crossed systematically, so this needn't be a workable etch, and one step's rate isn't a film's etch rate.", "cluster_smiles": "O[Si:1](O)(C(F)(F)F)[O:2][SiH3]", "etchant_smiles": "[FH:3]", "numbered_atoms": "1 is the centre, 2 leaves it, and 3 or an atom like it attacks. Protons on N, O, S and halogens are free to move, so the names are of the starting forms.", "total_charge": 0, "method": {"search": "A learned potential (OrbMol-v2), with a correction for the solvent that we fitted to DFT, searched at random for the complexes, intermediates and saddles, with protons passing directly or by way of the other molecules. It kept only paths on which the named etchant breaks the named bond, though a water may bind the centre too, and which leave the cluster's other bonds whole. So an attack by another of the molecules, on another bond or on a capping group may be faster. Most of that search ran on a quicker network that we taught to copy the potential, which then refined the lowest. All structures are closed shells, so no path by way of radicals, or of the solid's own electrons and holes, was searched.", "structures_and_vibrations": "B3LYP-D4 in PySCF, in a C-PCM continuum of water with SMD's radii (but at least 2 Å for metals), then converged the lowest candidates, followed each saddle downhill to both its ends by relaxations in short steps, and gave the vibrations, by differences of its forces. Its basis is def2-SVP on H to F, and def2-TZVP on heavier atoms without the main groups' f functions, with diffuse functions on N, chalcogens and halogens. Every structure, vibration and energy here is from DFT or beyond. ", "energies": "Final energies are single points by PySCF, in the def2-TZVPD basis with density fitting, in SMD's continuum of water at 25 °C, with SMD18's radii for Br and I and at least 2 Å for each metal. Elements past Kr have def2's scalar-relativistic core potentials, and there is no other relativity, no spin–orbit coupling and no counterpoise correction. The second continuum is C-PCM, with 1.2 times the van der Waals radii (1.32 Å for H, and at least 2.4 Å for metals) and no surface tensions. The values in a vacuum are on the same structures. There most ions with two or more negative charges don't bind their last electrons, which only the basis holds in. CCSD(T) is a composite estimate of its basis limit in a vacuum, with ωB97M-V's solvation energy added: Hartree–Fock in quadruple zeta, MP2's correlation extrapolated from triple and quadruple zeta (both by PySCF), and Psi4's DLPNO-CCSD(T) less its local MP2 in triple zeta, with its normal cut-offs, but for a tight one on pairs and looser ones on triples. The bases are jun-cc-pV(n+d)Z for H, B to F and Al to Cl, cc-pwCVnZ for the d block, and aug-cc-pwCVnZ less its highest diffuse shell for the heavier p block, with core potentials from Cu on. The d block's outer cores and the heavier p block's d shells are correlated, and other cores are frozen. On 14 small reactions of ours, the local approximation was 0.014 eV (0.6% of their mean size) from canonical CCSD(T) on average, and at most 0.04 eV (3%), and bound every complex a little too weakly.", "charges_and_bond_orders": "Charges, Wiberg's bond orders (both in intrinsic atomic orbitals) and frontier levels are ωB97M-V's in SMD. Atoms are numbered by their lines in that point's own structure, and angles are in degrees.", "free_energies": "A free energy adds to each method's energy the zero-point and thermal terms of a rigid rotor and harmonic oscillator, with Grimme's free-rotor entropy for soft modes, at 1 mol/L. Each state is the lowest arrangement that was found for it, with no symmetry number or entropy of conformers, so values are for one bond. Changes of conformer and of hydrogen bonds, the moves of protons away from an intermediate's centre or within the reactants' and products' complexes, and a metal's uptake of water are all taken to be fast.", "barriers_and_rates": "The barrier is the largest rise in free energy along the path, from the separate reactants, their complex, or any intermediate that is reached before that rise's top. B3LYP-D4, with estimated thermal terms, judges which minima off the path are so reached. But where such a minimum seemed deep enough to raise the barrier, and its way in lay within about 30 kJ/mol of that top, ωB97M-V at 25 °C settles it for all methods. Every method's barrier is along the path that is lowest by ωB97M-V, which needn't be its own lowest. Rates are Eyring's, with no tunnelling or recrossing. The continuum is that of pure water at 25 °C at every temperature, which is a rough stand-in for a hot or concentrated bath, and its own entropy is counted in the energy. Bringing molecules together costs a gas's entropy here, so a barrier from the separate reactants probably grows too fast with temperature, by roughly 15 kJ/mol in 100 K, and these rates give no reliable activation energy."}, "known_errors": "These calculations missed their check against measurements, in every method. On 31 measured rates of molecules in water, ωB97M-V's barriers are 13 kJ/mol (17%) off on average, which is over a hundredfold in rate. It orders 49 of 53 clearly different pairs of molecules' rates rightly, but its differences are about as far off as the measured ones are large. Against 19 etch rates of Si, Ge and their compounds, each taken as one site's barrier, it's 27 kJ/mol (30%) off, and orders only 16 of 21 clear pairs rightly, so it doesn't predict selectivities. Its 22 activation energies are 30 kJ/mol (51%) too low on average. No molecule tested an oxidation, fluoride's attack on Si, or any bond of Si or Ge but Si–O, and nothing tested HfO₂, ZrO₂, a low-k film or any III–V compound but AlN. For Si–O bonds, ωB97M-V's barriers are 13 kJ/mol (19%) too high on average for four methylsiloxanes with H₃O⁺ and OH⁻, but 30 (30%) too low against six etch rates of silica. In our own tests, three new searches in place of the one, with an earlier and less thorough way of following them up, moved 102 barriers by 4 kJ/mol (6%) on average, 13 of them by over 10, and by at most 26. Converging and vibrating the structures again in a triple-zeta basis on every atom moved 21 smaller cases' barriers by 1.2 kJ/mol (1.4%) on average, and by at most 4. The forces leave out the grid's response. Adding it, on a finer grid, moved 34 structures' free energies by 0.3 kJ/mol on average (0.4% of a typical barrier), and by at most 3.", "separate_reactants": {"about": "The zero of every level is the cluster alone at 1 mol/L, and the etchant together with its waters at 1 mol/L, each in the continuum.", "cluster": {"centre": "Si2", "centre's_charge": 1.84, "centre's_neighbours": [{"atoms": "Si2–O4", "group": "O(Si), which leaves", "length_ang": 1.6, "bond_order": 0.76, "charge": -1.01, "hydrogen_bonds_accepted": 0}, {"atoms": "Si2–O1", "group": "OH", "length_ang": 1.621, "bond_order": 0.77, "charge": -0.91, "hydrogen_bonds_accepted": 0, "angle_from_the_leaving_atom": 110}, {"atoms": "Si2–O3", "group": "OH", "length_ang": 1.622, "bond_order": 0.77, "charge": -0.9, "hydrogen_bonds_accepted": 0, "angle_from_the_leaving_atom": 115}, {"atoms": "Si2–C6", "group": "C(F)(F)(F)", "length_ang": 1.93, "bond_order": 0.66, "charge": 0.55, "angle_from_the_leaving_atom": 106}], "highest_filled_eV": -11.307, "lowest_empty_eV": 0.701, "imaginary_modes_counted_as_real_per_cm": ["12i"]}, "etchant_with_its_waters": {"molecules": "HF + 3 H₂O", "highest_filled_eV": -11.694}}, "mechanism": "associative: the centre takes a new group, and the bond breaks afterwards", "lowest_path_found": [{"point": "the reactants' complex", "molecules": "Si₂CH₅O₃F₃ + HF + 3 H₂O", "free_energy_at_25_C_kJ_per_mol": {"ωB97M-V": 15.4, "PBE0-D3(BJ)": 10.0, "r²SCAN-D4": 8.3, "LC-ωPBE-D3(BJ)": 14.9, "ωB97M-V in C-PCM": 19.1}, "energy_without_thermal_terms_by_ωB97M-V_kJ_per_mol": -39.2, "centre": "Si2", "centre's_charge": 1.8, "centre's_neighbours": [{"atoms": "Si2–O8", "group": "O(Si), which leaves", "length_ang": 1.609, "bond_order": 0.75, "charge": -1.01, "hydrogen_bonds_accepted": 0}, {"atoms": "Si2–O1", "group": "OH", "length_ang": 1.612, "bond_order": 0.82, "charge": -0.92, "hydrogen_bonds_accepted": 0, "angle_from_the_leaving_atom": 115}, {"atoms": "Si2–O3", "group": "OH", "length_ang": 1.626, "bond_order": 0.76, "charge": -0.9, "hydrogen_bonds_accepted": 1, "angle_from_the_leaving_atom": 109}, {"atoms": "Si2–C4", "group": "C(F)(F)(F)", "length_ang": 1.929, "bond_order": 0.68, "charge": 0.56, "angle_from_the_leaving_atom": 106}], "imaginary_modes_counted_as_real_per_cm": ["31i", "8i"]}, {"point": "saddle 1", "what": "Between the two ends of its descents, Si2–F10 forms, H19 moves from F10 to O13 and H25 moves from O13 to O12.", "unstable_mode_per_cm": "181i", "that_mode_mostly_changes": ["Si2–F10", "F10–H19", "O13–H19"], "free_energy_at_25_C_kJ_per_mol": {"ωB97M-V": 29.2, "PBE0-D3(BJ)": 32.4, "r²SCAN-D4": 24.5, "LC-ωPBE-D3(BJ)": 31.8, "ωB97M-V in C-PCM": 38.5}, "energy_without_thermal_terms_by_ωB97M-V_kJ_per_mol": -30.1, "centre": "Si2", "centre's_charge": 1.77, "centre's_neighbours": [{"atoms": "Si2–O8", "group": "O(Si), which leaves", "length_ang": 1.62, "bond_order": 0.73, "charge": -1.01, "hydrogen_bonds_accepted": 0}, {"atoms": "Si2–O1", "group": "OH", "length_ang": 1.632, "bond_order": 0.78, "charge": -0.9, "hydrogen_bonds_accepted": 0, "angle_from_the_leaving_atom": 118}, {"atoms": "Si2–O3", "group": "OH", "length_ang": 1.643, "bond_order": 0.73, "charge": -0.87, "hydrogen_bonds_accepted": 1, "angle_from_the_leaving_atom": 116}, {"atoms": "Si2–C4", "group": "C(F)(F)(F)", "length_ang": 1.939, "bond_order": 0.67, "charge": 0.57, "angle_from_the_leaving_atom": 100}, {"atoms": "Si2–F10", "group": "F", "length_ang": 2.349, "bond_order": 0.15, "charge": -0.61, "hydrogen_bonds_accepted": 1, "angle_from_the_leaving_atom": 83}], "other_changing_bonds": [{"atoms": "F10–H19", "length_ang": 1.211, "bond_order": 0.34}, {"atoms": "O12–H25", "length_ang": 1.529, "bond_order": 0.19}, {"atoms": "O13–H19", "length_ang": 1.143, "bond_order": 0.48}, {"atoms": "O13–H25", "length_ang": 1.031, "bond_order": 0.64}]}, {"point": "intermediate 1", "what": "an adduct", "molecules": "Si₂CH₅O₃F₄⁻ + H₃O⁺ + 2 H₂O", "free_energy_at_25_C_kJ_per_mol": {"ωB97M-V": 8.3, "PBE0-D3(BJ)": 14.1, "r²SCAN-D4": 2.6, "LC-ωPBE-D3(BJ)": 15.0, "ωB97M-V in C-PCM": 22.0}, "energy_without_thermal_terms_by_ωB97M-V_kJ_per_mol": -67.1, "centre": "Si2", "centre's_charge": 1.78, "centre's_neighbours": [{"atoms": "Si2–O8", "group": "O(Si), which leaves", "length_ang": 1.658, "bond_order": 0.68, "charge": -1.02, "hydrogen_bonds_accepted": 0}, {"atoms": "Si2–O1", "group": "OH", "length_ang": 1.683, "bond_order": 0.68, "charge": -0.89, "hydrogen_bonds_accepted": 1, "angle_from_the_leaving_atom": 122}, {"atoms": "Si2–O3", "group": "OH", "length_ang": 1.699, "bond_order": 0.64, "charge": -0.86, "hydrogen_bonds_accepted": 1, "angle_from_the_leaving_atom": 119}, {"atoms": "Si2–C4", "group": "C(F)(F)(F)", "length_ang": 1.993, "bond_order": 0.6, "charge": 0.54, "angle_from_the_leaving_atom": 90}, {"atoms": "Si2–F10", "group": "F", "length_ang": 1.741, "bond_order": 0.46, "charge": -0.61, "hydrogen_bonds_accepted": 1, "angle_from_the_leaving_atom": 91}]}, {"point": "saddle 2", "what": "Between the two ends of its descents, H21 moves from O11 to O8.", "unstable_mode_per_cm": "419i", "that_mode_mostly_changes": ["O11–H21", "O8–H21"], "free_energy_at_25_C_kJ_per_mol": {"ωB97M-V": 25.3, "PBE0-D3(BJ)": 28.6, "r²SCAN-D4": 19.8, "LC-ωPBE-D3(BJ)": 27.5, "ωB97M-V in C-PCM": 30.1}, "energy_without_thermal_terms_by_ωB97M-V_kJ_per_mol": -42.3, "note": "By ωB97M-V, with the thermal terms, it lies under a neighbouring minimum, and so is no barrier from that side.", "centre": "Si2", "centre's_charge": 1.79, "centre's_neighbours": [{"atoms": "Si2–O8", "group": "OH(Si), which leaves", "length_ang": 1.84, "bond_order": 0.42, "charge": -0.9, "hydrogen_bonds_accepted": 0}, {"atoms": "Si2–O1", "group": "OH", "length_ang": 1.667, "bond_order": 0.71, "charge": -0.87, "hydrogen_bonds_accepted": 1, "angle_from_the_leaving_atom": 87}, {"atoms": "Si2–O3", "group": "OH", "length_ang": 1.657, "bond_order": 0.72, "charge": -0.89, "hydrogen_bonds_accepted": 0, "angle_from_the_leaving_atom": 87}, {"atoms": "Si2–C4", "group": "C(F)(F)(F)", "length_ang": 1.959, "bond_order": 0.65, "charge": 0.56, "angle_from_the_leaving_atom": 87}, {"atoms": "Si2–F10", "group": "F", "length_ang": 1.693, "bond_order": 0.52, "charge": -0.63, "hydrogen_bonds_accepted": 0, "angle_from_the_leaving_atom": 179}], "other_changing_bonds": [{"atoms": "O8–H21", "length_ang": 1.163, "bond_order": 0.46}, {"atoms": "O11–H21", "length_ang": 1.261, "bond_order": 0.37}]}, {"point": "intermediate 2", "what": "an adduct", "molecules": "Si₂CH₆O₃F₄ + 3 H₂O", "free_energy_at_25_C_kJ_per_mol": {"ωB97M-V": 27.2, "PBE0-D3(BJ)": 32.1, "r²SCAN-D4": 24.3, "LC-ωPBE-D3(BJ)": 30.8, "ωB97M-V in C-PCM": 28.6}, "energy_without_thermal_terms_by_ωB97M-V_kJ_per_mol": -40.7, "centre": "Si2", "centre's_charge": 1.79, "centre's_neighbours": [{"atoms": "Si2–O8", "group": "OH(Si), which leaves", "length_ang": 1.851, "bond_order": 0.41, "charge": -0.87, "hydrogen_bonds_accepted": 0}, {"atoms": "Si2–O1", "group": "OH", "length_ang": 1.664, "bond_order": 0.71, "charge": -0.87, "hydrogen_bonds_accepted": 1, "angle_from_the_leaving_atom": 87}, {"atoms": "Si2–O3", "group": "OH", "length_ang": 1.653, "bond_order": 0.73, "charge": -0.89, "hydrogen_bonds_accepted": 0, "angle_from_the_leaving_atom": 86}, {"atoms": "Si2–C4", "group": "C(F)(F)(F)", "length_ang": 1.957, "bond_order": 0.65, "charge": 0.56, "angle_from_the_leaving_atom": 90}, {"atoms": "Si2–F10", "group": "F", "length_ang": 1.693, "bond_order": 0.51, "charge": -0.63, "hydrogen_bonds_accepted": 0, "angle_from_the_leaving_atom": 179}]}, {"point": "saddle 3", "what": "Between the two ends of its descents, Si2–O8 breaks.", "unstable_mode_per_cm": "116i", "that_mode_mostly_changes": ["Si2–O8"], "free_energy_at_25_C_kJ_per_mol": {"ωB97M-V": 22.9, "PBE0-D3(BJ)": 32.5, "r²SCAN-D4": 24.5, "LC-ωPBE-D3(BJ)": 33.3, "ωB97M-V in C-PCM": 27.2}, "energy_without_thermal_terms_by_ωB97M-V_kJ_per_mol": -41.5, "note": "By ωB97M-V, with the thermal terms, it lies under a neighbouring minimum, and so is no barrier from that side.", "centre": "Si2", "centre's_charge": 1.8, "centre's_neighbours": [{"atoms": "Si2–O8", "group": "OH(Si), which leaves", "length_ang": 2.251, "bond_order": 0.22, "charge": -0.86, "hydrogen_bonds_accepted": 0}, {"atoms": "Si2–O1", "group": "OH", "length_ang": 1.616, "bond_order": 0.8, "charge": -0.93, "hydrogen_bonds_accepted": 0, "angle_from_the_leaving_atom": 87}, {"atoms": "Si2–O3", "group": "OH", "length_ang": 1.619, "bond_order": 0.79, "charge": -0.92, "hydrogen_bonds_accepted": 0, "angle_from_the_leaving_atom": 87}, {"atoms": "Si2–C4", "group": "C(F)(F)(F)", "length_ang": 1.95, "bond_order": 0.66, "charge": 0.56, "angle_from_the_leaving_atom": 173}, {"atoms": "Si2–F10", "group": "F", "length_ang": 1.628, "bond_order": 0.57, "charge": -0.58, "hydrogen_bonds_accepted": 0, "angle_from_the_leaving_atom": 78}], "other_imaginary_modes_counted_as_real_per_cm": ["13i"]}, {"point": "the products' complex", "molecules": "SiCH₂O₂F₄ + SiH₄O + 3 H₂O", "free_energy_at_25_C_kJ_per_mol": {"ωB97M-V": 18.3, "PBE0-D3(BJ)": 16.1, "r²SCAN-D4": 13.2, "LC-ωPBE-D3(BJ)": 23.3, "ωB97M-V in C-PCM": 18.8}, "energy_without_thermal_terms_by_ωB97M-V_kJ_per_mol": -44.7, "centre": "Si2", "centre's_charge": 1.83, "centre's_neighbours": [{"atoms": "Si2–O8", "group": "OH(Si), which leaves", "length_ang": 3.715, "bond_order": 0, "charge": -0.9, "hydrogen_bonds_accepted": 1}, {"atoms": "Si2–O1", "group": "OH", "length_ang": 1.6, "bond_order": 0.84, "charge": -0.93, "hydrogen_bonds_accepted": 0}, {"atoms": "Si2–O3", "group": "OH", "length_ang": 1.602, "bond_order": 0.83, "charge": -0.93, "hydrogen_bonds_accepted": 0}, {"atoms": "Si2–C4", "group": "C(F)(F)(F)", "length_ang": 1.924, "bond_order": 0.7, "charge": 0.57}, {"atoms": "Si2–F10", "group": "F", "length_ang": 1.611, "bond_order": 0.61, "charge": -0.58, "hydrogen_bonds_accepted": 0}]}], "barrier": {"at_25_C_kJ_per_mol": {"ωB97M-V": 29.2, "PBE0-D3(BJ)": 32.5, "r²SCAN-D4": 24.5, "LC-ωPBE-D3(BJ)": 33.3, "ωB97M-V in C-PCM": 38.5}, "range_over_the_methods_kJ_per_mol": 14.0, "that_range_as_percent_of_ωB97M-V's_barrier": 48, "by_ωB97M-V_it_runs": "from the separate reactants to saddle 1", "its_parts_by_ωB97M-V_kJ_per_mol": {"energy_in_a_vacuum": -10.0, "the_continuum": -20.1, "zero_point_energy": 4.4, "thermal_enthalpy": -1.7, "minus_T_times_entropy": 56.5}, "the_same_rise_by_the_structures'_B3LYP-D4_kJ_per_mol": 37.1}, "rates": [{"celsius": 25, "barrier_by_ωB97M-V_kJ_per_mol": 29.2, "log10_of_the_rate_per_second_with_1_mol_per_L_of_etchant": {"ωB97M-V": 7.7, "PBE0-D3(BJ)": 7.1, "r²SCAN-D4": 8.5, "LC-ωPBE-D3(BJ)": 7.0, "ωB97M-V in C-PCM": 6.1}, "log10_of_the_dilute_rate_constant_from_the_separate_reactants_by_ωB97M-V_L_per_mol_s": 7.7}, {"celsius": 80, "barrier_by_ωB97M-V_kJ_per_mol": 40.0, "log10_of_the_rate_per_second_with_1_mol_per_L_of_etchant": {"ωB97M-V": 6.9, "PBE0-D3(BJ)": 6.5, "r²SCAN-D4": 7.6, "LC-ωPBE-D3(BJ)": 6.4, "ωB97M-V in C-PCM": 5.6}}], "another_path": {"mechanism": "associative: the centre takes a new group, and the bond breaks afterwards", "points": ["the reactants' complex", "saddle 1", "intermediate 1", {"point": "saddle 4", "what": "Between the two ends of its descents, Si2–O8 breaks and H21 moves from O11 to O8.", "unstable_mode_per_cm": "124i", "that_mode_mostly_changes": ["Si2–O8"], "free_energy_at_25_C_kJ_per_mol": {"ωB97M-V": 28.4, "PBE0-D3(BJ)": 36.9, "r²SCAN-D4": 29.2, "LC-ωPBE-D3(BJ)": 37.6, "ωB97M-V in C-PCM": 33.2}, "energy_without_thermal_terms_by_ωB97M-V_kJ_per_mol": -36.4, "centre": "Si2", "centre's_charge": 1.8, "centre's_neighbours": [{"atoms": "Si2–O8", "group": "OH(Si), which leaves", "length_ang": 2.337, "bond_order": 0.19, "charge": -0.88, "hydrogen_bonds_accepted": 0}, {"atoms": "Si2–O1", "group": "OH", "length_ang": 1.609, "bond_order": 0.82, "charge": -0.91, "hydrogen_bonds_accepted": 0, "angle_from_the_leaving_atom": 86}, {"atoms": "Si2–O3", "group": "OH", "length_ang": 1.636, "bond_order": 0.75, "charge": -0.89, "hydrogen_bonds_accepted": 1, "angle_from_the_leaving_atom": 81}, {"atoms": "Si2–C4", "group": "C(F)(F)(F)", "length_ang": 1.942, "bond_order": 0.67, "charge": 0.57, "angle_from_the_leaving_atom": 176}, {"atoms": "Si2–F10", "group": "F", "length_ang": 1.615, "bond_order": 0.6, "charge": -0.57, "hydrogen_bonds_accepted": 0, "angle_from_the_leaving_atom": 79}]}, "the products' complex"], "barrier_at_25_C_kJ_per_mol": {"ωB97M-V": 29.2, "PBE0-D3(BJ)": 36.9, "r²SCAN-D4": 29.2, "LC-ωPBE-D3(BJ)": 37.6, "ωB97M-V in C-PCM": 38.5}}, "net_reaction": {"about": "That bond's reaction with the neutral reagent, between separate molecules in the continuum with no explicit water, each at 1 mol/L but for water, which is pure. Against eight measured equilibria, ωB97M-V's net reactions are 28 kJ/mol (109%) too favourable for the four in which HF replaces a borate's OH, and 6 (47%) off on average for the rest. Against the NBS tables (Wagman et al., J. Phys. Chem. Ref. Data 11, Suppl. 2, 1982), ωB97M-V in SMD hydrates a lone HF 14 kJ/mol (43%) too weakly, and a water 4 kJ/mol (16%) too strongly, which by itself makes the side with HF too high.", "smiles": "F + O[Si](O)(O[SiH3])C(F)(F)F >> O[SiH3] + O[Si](O)(F)C(F)(F)F", "free_energy_at_25_C_kJ_per_mol": {"ωB97M-V": -20.2, "PBE0-D3(BJ)": -18.9, "r²SCAN-D4": -23.5, "LC-ωPBE-D3(BJ)": -17.0, "CCSD(T)": -18.1, "ωB97M-V in C-PCM": -17.0}, "energy_without_thermal_terms_by_ωB97M-V_kJ_per_mol": -14.7}, "starts_in_the_search": 9581, "series": ["Si(OH)₂R–OSiH₃, in which what changes is the group R on the centre", "Si(CF₃)(OH)₂–OSiH₃ with each etchant"], "structures_ang": {"the separate cluster": ["O -0.672 -0.363 -1.924", "Si -0.582 0.366 -0.479", "O -1.922 1.242 -0.221", "O -0.262 -0.714 0.657", "Si 0.284 -2.109 1.356", "C 0.923 1.573 -0.490", "F 0.806 2.540 -1.439", "F 1.084 2.221 0.695", "F 2.100 0.939 -0.737", "H -1.003 0.104 -2.707", "H -2.069 1.717 0.612", "H -0.634 -2.454 2.463", "H 0.298 -3.188 0.341", "H 1.651 -1.873 1.873"], "the reactants' complex": ["O -1.743 0.747 -0.664", "Si -0.280 0.298 -1.172", "O 0.901 0.398 -0.060", "C 0.102 1.546 -2.592", "F 0.188 2.829 -2.147", "F -0.842 1.549 -3.572", "F 1.285 1.282 -3.209", "O -0.226 -1.162 -1.847", "Si 0.401 -2.673 -2.083", "F -2.631 0.009 1.676", "O 1.018 -1.658 1.896", "O -0.690 0.089 3.017", "O 0.681 2.206 1.918", "H -2.114 0.456 0.212", "H 0.870 1.117 0.627", "H 0.618 -2.862 -3.535", "H -0.570 -3.669 -1.578", "H 1.683 -2.795 -1.352", "H -1.740 0.040 2.315", "H 0.612 -2.473 1.561", "H 1.116 -1.081 1.110", "H -0.092 -0.642 2.692", "H -0.220 0.918 2.751", "H 1.499 2.522 2.335", "H 0.175 3.007 1.702"], "saddle 1": ["O -1.387 1.939 1.781", "Si -0.275 0.866 1.258", "O -0.554 -0.741 1.453", "C 1.019 1.071 2.688", "F 0.505 0.814 3.925", "F 2.093 0.239 2.556", "F 1.536 2.330 2.760", "O 0.640 1.283 -0.013", "Si 0.595 1.890 -1.550", "F -1.933 0.604 -0.386", "O 1.417 -2.463 0.395", "O 0.433 -2.169 -2.114", "O -1.929 -1.207 -1.890", "H -2.185 2.022 1.235", "H -1.308 -1.122 0.975", "H -0.393 2.989 -1.642", "H 1.951 2.413 -1.837", "H 0.266 0.823 -2.520", "H -1.937 -0.332 -1.154", "H 2.292 -2.068 0.530", "H 0.799 -1.878 0.881", "H 0.857 -2.264 -1.219", "H 0.980 -1.526 -2.593", "H -2.506 -1.913 -1.553", "H -0.978 -1.598 -1.964"], "intermediate 1": ["O 0.633 0.430 -1.336", "Si 0.753 -0.285 0.183", "O -0.620 -1.059 0.817", "C 1.390 -1.946 -0.715", "F 1.597 -2.993 0.154", "F 0.530 -2.452 -1.660", "F 2.581 -1.799 -1.373", "O 2.149 -0.244 1.076", "Si 2.800 0.703 2.258", "F 0.184 1.184 0.926", "O -1.833 -0.078 -2.602", "O -2.825 -0.125 -0.242", "O -2.333 2.206 0.681", "H 0.458 1.384 -1.321", "H -0.643 -2.028 0.786", "H 1.930 0.729 3.459", "H 3.014 2.089 1.776", "H 4.108 0.107 2.619", "H -2.537 -0.127 -1.233", "H -0.891 0.007 -2.326", "H -1.889 -0.919 -3.082", "H -2.757 0.853 0.078", "H -2.051 -0.576 0.236", "H -1.378 2.008 0.803", "H -2.369 2.932 0.038"], "saddle 2": ["O -0.041 -0.112 1.734", "Si 0.021 1.380 0.994", "O 1.401 2.098 0.423", "C -1.685 2.205 0.498", "F -2.185 3.105 1.382", "F -2.674 1.275 0.332", "F -1.607 2.872 -0.690", "O -0.051 0.488 -0.614", "Si 0.934 0.729 -1.961", "F 0.053 2.213 2.467", "O -1.540 -1.403 -0.886", "O 0.114 -3.414 -0.764", "O 1.749 -2.083 0.934", "H -0.069 -0.078 2.703", "H 1.812 2.759 0.999", "H 0.366 -0.175 -2.987", "H 0.855 2.128 -2.423", "H 2.328 0.332 -1.673", "H -0.215 -4.209 -0.319", "H -0.968 -2.239 -0.831", "H -0.783 -0.411 -0.704", "H 0.771 -3.009 -0.137", "H -2.183 -1.459 -0.161", "H 2.460 -1.624 0.458", "H 1.137 -1.368 1.224"], "intermediate 2": ["O 0.134 -0.110 1.762", "Si 0.116 1.391 1.046", "O 1.435 2.174 0.430", "C -1.644 2.177 0.706", "F -1.619 3.534 0.851", "F -2.565 1.725 1.609", "F -2.197 1.961 -0.514", "O 0.050 0.504 -0.578", "Si 1.036 0.731 -1.937", "F 0.148 2.212 2.526", "O -1.689 -1.224 -0.739", "O -0.295 -3.473 -0.616", "O 1.673 -2.167 0.721", "H 0.123 -0.099 2.731", "H 1.845 2.845 0.995", "H 0.488 -0.221 -2.929", "H 0.906 2.115 -2.430", "H 2.435 0.388 -1.621", "H 0.487 -3.082 -0.144", "H -2.193 -1.155 -1.566", "H -0.723 -0.260 -0.667", "H 0.045 -3.764 -1.477", "H -1.228 -2.116 -0.758", "H 1.153 -1.441 1.138", "H 2.080 -2.645 1.460"], "saddle 3": ["O -1.033 1.429 0.969", "Si 0.519 0.998 1.107", "O 1.003 -0.501 1.479", "C 0.825 1.776 2.868", "F 0.047 1.224 3.846", "F 0.568 3.118 2.917", "F 2.112 1.640 3.310", "O 0.375 0.281 -1.021", "Si 0.973 1.098 -2.353", "F 1.602 1.956 0.359", "O -1.221 -1.809 -1.363", "O -2.830 0.339 -0.672", "O 0.672 -2.917 0.238", "H -1.665 1.035 0.306", "H -2.430 -0.527 -0.904", "H 0.494 2.498 -2.339", "H 2.451 1.066 -2.337", "H 0.463 0.400 -3.558", "H 0.902 -1.300 0.910", "H -0.648 -2.396 -0.814", "H -0.231 -0.495 -1.201", "H 1.436 -3.269 -0.248", "H -3.633 0.127 -0.172", "H -1.235 -2.195 -2.253", "H 0.484 -3.576 0.925"], "the products' complex": ["O -0.212 0.821 1.766", "Si 1.163 0.094 1.391", "O 1.124 -1.350 0.699", "C 2.100 -0.141 3.055", "F 1.403 -0.909 3.932", "F 2.343 1.036 3.688", "F 3.306 -0.744 2.894", "O -0.266 0.579 -2.003", "Si 1.093 1.164 -2.749", "F 2.119 1.081 0.551", "O -1.990 1.332 -0.083", "O -3.045 -1.239 -0.011", "O -0.691 -1.912 -1.114", "H -0.921 1.062 1.093", "H -2.821 -0.282 0.038", "H 0.909 1.190 -4.222", "H 1.293 2.547 -2.261", "H 2.269 0.321 -2.428", "H 0.442 -1.623 0.014", "H -1.416 1.231 -0.885", "H -0.374 -0.393 -1.831", "H -0.690 -2.750 -1.600", "H -3.139 -1.524 0.911", "H -2.399 2.209 -0.133", "H -1.598 -1.800 -0.714"], "saddle 4": ["O -0.778 0.872 0.868", "Si 0.816 0.697 0.989", "O 1.545 -0.761 1.136", "C 1.003 1.245 2.842", "F 0.481 2.480 3.089", "F 2.301 1.306 3.256", "F 0.379 0.399 3.712", "O 0.765 0.041 -1.254", "Si 1.056 1.033 -2.561", "F 1.717 1.859 0.320", "O -0.937 -1.923 -1.382", "O -0.440 -2.917 1.161", "O -2.538 0.346 -1.109", "H -1.340 0.683 0.074", "H 0.221 -2.245 1.416", "H 0.283 2.291 -2.429", "H 2.502 1.342 -2.611", "H 0.640 0.318 -3.791", "H 1.843 -1.189 0.317", "H -0.843 -2.326 -0.485", "H 0.148 -0.757 -1.368", "H -3.448 0.415 -0.778", "H -1.164 -2.806 1.796", "H -1.700 -1.313 -1.310", "H -2.512 0.910 -1.899"]}, "run_times": ["search by a learned potential (OrbMol-v2) plus a model of solvation (25 atoms): 580 s on 32 vCPUs (AMD EPYC).", "convergence of saddles, with the descents to their ends, by B3LYP-D4 in C-PCM water, in PySCF, 4 runs (25 atoms): 575 to 826 s each on 8 vCPUs (AMD EPYC, Intel Xeon).", "relaxation of the lowest candidates by B3LYP-D4 in C-PCM water, in PySCF, 5 runs (25 atoms): 80 to 623 s each on 8 vCPUs (AMD EPYC, Intel Xeon).", "vibrations by B3LYP-D4 in C-PCM water, in PySCF, 9 runs (14 to 25 atoms): 152 to 1,194 s each on 16 vCPUs (AMD EPYC, Intel Xeon).", "def2-TZVPD single points in PySCF, in four functionals in SMD water, and in ωB97M-V also in C-PCM and a vacuum, 14 runs (2 to 25 atoms): 11 to 1,817 s each on 4 vCPUs (AMD EPYC).", "search by a learned potential (OrbMol-v2) plus a model of solvation, 2 runs (11 to 14 atoms): 124 to 238 s each on 16 vCPUs (AMD EPYC).", "relaxation of the lowest candidates by B3LYP-D4 in C-PCM water, in PySCF, 5 runs (2 to 14 atoms): 12 to 361 s each on 4 vCPUs (AMD EPYC).", "vibrations by B3LYP-D4 in C-PCM water, in PySCF, 4 runs (2 to 11 atoms): 7 to 138 s each on 4 vCPUs (AMD EPYC).", "search by a learned potential (OrbMol-v2) plus a model of solvation, 3 runs (2 to 10 atoms): 11 to 69 s each on 4 vCPUs (AMD EPYC, Intel Xeon)."]}